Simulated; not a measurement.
{"formula": "Zr2RuGe2", "space_group": "C2/m", "property": "Mössbauer parameters", "of": {"nucleus": "99Ru"}, "method": {"name": "r²SCAN", "program": "dft", "known_error": "In our tests its isomer shifts missed 11 measured ones by 0.06 mm/s on average, of a range of 1.9."}, "notes": ["The parameters are for atoms at rest. Velocities are for the γ ray of 89.4 keV. The coupling is eQVzz, for the excited level's tabulated quadrupole moment Q of +231 mb (Stone, IAEA, INDC(NDS)-0833, 2021).", "The isomer shift is against Ru metal, from the density at the nucleus by a straight line that is fitted to the measured shifts of 11 sites. Four of those are complex ions, which we calculated in salts of our own choice. We haven't compared this nucleus's calculated couplings with measured ones."], "values": {"sites": {"Ru": {"isomer_shift_mm_per_s": -0.36, "quadrupole_coupling_mm_per_s": 0.4, "Vzz_1e21_V_per_m2": 5.19, "asymmetry": 0.14, "Vzz_axis": "towards a neighbouring Ge"}}}, "structure": {"cell": {"a": 10.194, "b": 4.093, "c": 9.69, "beta": 118.06}, "sites": [["Zr", "4i", 0.0021, 0, 0.326], ["Zr", "4i", 0.1822, 0, 0.1], ["Ru", "4i", 0.2786, 0, 0.627], ["Ge", "4i", 0.3578, 0, 0.4216], ["Ge", "4i", 0.4766, 0, 0.1224]], "relaxed_in": "r²SCAN", "starting_structure": "a calculated one from the Alexandria database"}, "ground_state": {"method": "r²SCAN", "program": "dft", "energy_above_hull_meV_per_atom": 60, "magnetic_order": "none"}, "notes_on_the_results": {"notes": ["By Löwdin's projections, Ru's d orbitals hold 7.48 electrons, and dxy + dx²−y² − (dxz + dyz)/2 − dz² is +0.10, with z along the axis of Vzz. These counts move charge from anions to cations, so they compare only between sites with like neighbours, and to about 0.03 electron. A positive imbalance makes Vzz more positive, but uneven p orbitals, which aren't counted, often outweigh it."]}, "run_times": {"this_property": ["r²SCAN single point with electric field gradients, 2 runs (10 atoms): 12 s (1,080 k-points) and 21 s (2,240 k-points) on 16 vCPUs (AMD EPYC).", "r²SCAN single point (10 atoms, 540 k-points): 11 s on 16 vCPUs (AMD EPYC).", "Together these used 12 vCPU-minutes."]}}